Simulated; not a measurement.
{"formula": "Ag2SnF7", "space_group": "C2/c", "property": "phonon spectrum", "method": {"name": "harmonic phonons by finite displacements in r²SCAN", "program": "The DFT code for the forces and phonopy 4.13 for the interpolation, with our own scripts for the force constants and sums", "known_error": "In our tests of r²SCAN on magnetic insulators, mostly with a U, the highest optical frequency at Γ, without any longitudinal shift, was typically 1% from the measured one and at worst 35% (17 crystals), and the entropy, which lacks the spins' part, up to 22% too low (4)."}, "notes": ["The force constants are from frozen waves at 6 distinct wavevectors, on a superlattice that is at least 12 Å across.", "The LO–TO splitting is from Born charges and ε∞ found by perturbation theory with PBEsol+U, on the crystal as relaxed in PBEsol+U, with a U of 5 eV on Ag, so the longitudinal modes and the highest frequency are less sure than the rest.", "The optical frequencies at Γ are without the shift of the longitudinal modes.", "The sums over the modes are given whether or not the crystal survives to each temperature, and leave out anharmonicity, thermal expansion and the spins' part.", "An instability between the calculated wavevectors could be missed, as could a weak one to a uniform strain.", "The Debye temperature is that of a Debye spectrum with the same mean frequency, and can lie far from the usual one, which rests on the sound waves.", "The dispersion's lines are in the reciprocal axes of the conventional cell, and run from Γ up to the wave that doubles the primitive cell. A point with * is interpolated, which is least sure for the lowest branches, and can make a real mode imaginary. At ζ = 0 the longitudinal modes have their shift for that direction.", "Wavevectors q are in the reciprocal axes of the conventional cell.", "The values leave out spin–orbit coupling.", "The remaining notes are on the crystal's structure and ground state.", "r²SCAN can choose the wrong magnetic order, or give one to a crystal that really has none."], "caution": "The crystal's structure or ground state is in some doubt; see the notes after the results.", "structure": {"cell": {"a": 11.772, "b": 6.48, "c": 8.548, "beta": 124.18}, "sites": [["Ag", "8f", 0.1929, 0.0708, 0.2923], ["Sn", "4e", 0, 0.6336, 0.25], ["F", "4e", 0, 0.9729, 0.25], ["F", "8f", 0.1423, 0.2989, 0.0184], ["F", "8f", 0.1311, 0.3923, 0.3306], ["F", "8f", 0.1192, 0.2778, 0.6569]], "relaxed_in": "r²SCAN", "starting_structure": "a calculated one from the Alexandria database"}, "values": {"has_imaginary_modes": false, "highest_frequency_cm-1": 573, "optical_frequencies_at_gamma_cm-1": [31, 50, 52, 54, 61, 68, 71, 91, 97, 97, 105, 108, 110, 120, 126, 129, 139, 148, 154, 164, 173, 176, 184, 195, 218, 219, 226, 232, 239, 244, 250, 253, 273, 276, 289, 291, 295, 302, 320, 328, 329, 332, 335, 361, 366, 371, 401, 407, 434, 461, 462, 462, 475, 529, 536, 541, 547], "highest_longitudinal_frequency_at_gamma_cm-1": 571, "frequencies_at_zone_boundary_cm-1": {"q = (0, 0, 1/2)": [31, 31, 36, 36, 50, 50, 62, 62, 75, 75, 93, 93, 99, 99, 120, 120, 126, 126, 133, 133, 157, 157, 160, 160, 173, 173, 207, 207, 218, 218, 241, 241, 251, 251, 276, 276, 288, 288, 292, 292, 313, 313, 330, 330, 334, 334, 365, 365, 389, 389, 421, 421, 462, 462, 463, 463, 541, 541, 557, 557], "q = (1, 0, 1/2)": [41, 41, 54, 54, 69, 69, 74, 74, 78, 78, 94, 94, 107, 107, 112, 112, 119, 119, 138, 138, 144, 144, 157, 157, 165, 165, 201, 201, 220, 220, 232, 232, 247, 247, 256, 256, 269, 269, 291, 291, 310, 310, 325, 325, 346, 346, 352, 352, 413, 413, 414, 414, 472, 472, 474, 474, 535, 535, 540, 540], "q = (1/2, 1/2, 0)": [42, 50, 51, 58, 61, 67, 68, 75, 79, 80, 83, 92, 100, 105, 112, 113, 119, 122, 126, 134, 144, 147, 154, 157, 162, 174, 198, 208, 223, 228, 238, 241, 244, 260, 260, 269, 272, 274, 285, 295, 300, 301, 326, 334, 337, 342, 349, 354, 394, 408, 422, 428, 463, 464, 477, 502, 532, 536, 541, 548], "q = (1/2, 1/2, 1/2)": [42, 50, 52, 62, 63, 66, 67, 71, 79, 80, 89, 91, 100, 107, 109, 116, 117, 125, 127, 128, 132, 149, 153, 159, 165, 190, 200, 206, 211, 224, 230, 242, 253, 256, 266, 267, 278, 278, 285, 289, 296, 308, 329, 330, 338, 346, 349, 352, 397, 405, 417, 434, 464, 467, 479, 487, 536, 539, 544, 545], "q = (1, 0, 0)": [44, 45, 56, 62, 65, 69, 69, 77, 80, 81, 82, 90, 92, 95, 104, 114, 120, 131, 137, 138, 139, 148, 159, 162, 167, 176, 192, 196, 222, 228, 230, 236, 240, 249, 250, 260, 261, 273, 286, 312, 315, 316, 317, 319, 347, 349, 350, 350, 407, 409, 416, 422, 462, 471, 473, 486, 531, 533, 537, 543]}, "dispersion_cm-1": {"(ζ, 0, 0)": {"ζ = 0": [0, 0, 0, 31, 50, 52, 55, 61, 68, 71, 91, 97, 97, 105, 110, 120, 126, 126, 129, 140, 148, 154, 164, 173, 176, 184, 195, 218, 219, 226, 232, 239, 244, 250, 253, 276, 282, 289, 291, 295, 302, 320, 328, 329, 332, 335, 366, 371, 401, 407, 434, 441, 461, 461, 475, 497, 529, 536, 543, 547], "ζ = 1/2*": [32, 34, 44, 48, 53, 58, 68, 68, 71, 83, 85, 90, 96, 108, 109, 114, 117, 129, 134, 135, 148, 153, 159, 161, 173, 173, 206, 210, 217, 229, 237, 240, 242, 250, 255, 260, 266, 274, 284, 303, 308, 317, 325, 331, 339, 341, 360, 360, 389, 417, 423, 428, 459, 464, 487, 487, 533, 539, 542, 544], "ζ = 1": [44, 45, 56, 62, 65, 69, 69, 77, 80, 81, 82, 90, 92, 95, 104, 114, 120, 131, 137, 138, 139, 148, 159, 162, 167, 176, 192, 196, 222, 228, 230, 236, 240, 249, 250, 260, 261, 273, 286, 312, 315, 316, 317, 319, 347, 349, 350, 350, 407, 409, 416, 422, 462, 471, 473, 486, 531, 533, 537, 543]}, "(0, ζ, 0)": {"ζ = 0": [0, 0, 0, 31, 50, 52, 54, 61, 68, 71, 91, 97, 97, 105, 108, 110, 120, 127, 129, 139, 148, 154, 164, 173, 179, 184, 195, 218, 226, 232, 239, 240, 244, 250, 273, 274, 276, 289, 291, 295, 311, 320, 328, 329, 335, 348, 361, 366, 371, 401, 407, 441, 461, 461, 463, 498, 529, 536, 541, 547], "ζ = 1/2*": [30, 45, 53, 58, 62, 65, 72, 73, 76, 79, 89, 90, 94, 102, 103, 105, 113, 113, 124, 132, 142, 143, 160, 167, 179, 186, 194, 202, 216, 227, 236, 236, 239, 264, 267, 272, 272, 284, 291, 301, 306, 309, 315, 319, 337, 338, 345, 359, 401, 403, 414, 428, 463, 468, 479, 499, 530, 534, 538, 548], "ζ = 1": [44, 45, 56, 62, 65, 69, 69, 77, 80, 81, 82, 90, 92, 95, 104, 114, 120, 131, 137, 138, 139, 148, 159, 162, 167, 176, 192, 196, 222, 228, 230, 236, 240, 249, 250, 260, 261, 273, 286, 312, 315, 316, 317, 319, 347, 349, 350, 350, 407, 409, 416, 422, 462, 471, 473, 486, 531, 533, 537, 543]}, "(0, 0, ζ)": {"ζ = 0": [0, 0, 0, 31, 50, 52, 56, 61, 68, 71, 97, 97, 97, 105, 109, 120, 124, 126, 129, 147, 148, 154, 164, 173, 176, 184, 195, 219, 219, 226, 233, 239, 244, 253, 264, 276, 280, 289, 291, 295, 302, 320, 329, 329, 332, 335, 366, 368, 393, 401, 407, 434, 461, 461, 463, 475, 529, 536, 547, 571], "ζ = 1/4*": [18, 20, 33, 33, 47, 53, 60, 62, 64, 75, 93, 97, 100, 102, 117, 117, 120, 127, 132, 146, 149, 156, 164, 168, 173, 178, 199, 215, 219, 220, 238, 240, 246, 253, 269, 278, 283, 289, 290, 294, 307, 318, 329, 331, 332, 335, 365, 368, 390, 397, 411, 431, 461, 462, 463, 469, 536, 541, 546, 568], "ζ = 1/2": [31, 31, 36, 36, 50, 50, 62, 62, 75, 75, 93, 93, 99, 99, 120, 120, 126, 126, 133, 133, 157, 157, 160, 160, 173, 173, 207, 207, 218, 218, 241, 241, 251, 251, 276, 276, 288, 288, 292, 292, 313, 313, 330, 330, 334, 334, 365, 365, 389, 389, 421, 421, 462, 462, 463, 463, 541, 541, 557, 557]}}, "density_of_states": {"bin_width_cm-1": 40, "percent_of_modes": [2, 14, 12, 10, 6, 8, 10, 8, 9, 2, 6, 5, 2, 7, 0]}, "mean_frequency_cm-1": 242, "mean_frequency_by_element_cm-1": {"Ag": 112, "Sn": 208, "F": 284}, "debye_temperature_of_the_mean_frequency_K": 464, "widest_gap_cm-1": 25, "branch_groups": [{"branches": 52, "range_cm-1": [0, 442], "kinetic_energy_percent": {"F": 67, "Ag": 23, "Sn": 10}}, {"branches": 4, "range_cm-1": [455, 504], "kinetic_energy_percent": {"F": 89, "Sn": 11}}, {"branches": 4, "range_cm-1": [529, 573], "kinetic_energy_percent": {"F": 91}}], "zero_point_energy_meV_per_atom": 45.0, "vibrational_free_energy_meV_per_atom": {"50 K": 44, "100 K": 41, "200 K": 25, "298 K": 0, "600 K": -118, "1000 K": -331}, "vibrational_entropy_J_per_K_mol_atoms": {"50 K": 3.6, "100 K": 9.7, "200 K": 20.5, "298 K": 28.7, "600 K": 44.8, "1000 K": 57.2}, "isochoric_heat_capacity_J_per_K_mol_atoms": {"50 K": 6.0, "100 K": 12.1, "200 K": 18.9, "298 K": 21.7, "600 K": 24.0, "1000 K": 24.6}, "isochoric_specific_heat_at_298_K_J_per_g_K": 0.464, "mean_on_site_force_constant_N_per_m": {"Ag": 108, "Sn": 449, "F": 113}, "rms_displacement_along_one_axis_at_298_K_Å": {"Ag": 0.124, "Sn": 0.1, "F": 0.147}, "rms_displacement_along_one_axis_at_0_K_Å": {"Ag": 0.044, "Sn": 0.035, "F": 0.069}, "rms_displacement_by_axis_at_298_K_Å": {"Ag": {"a": 0.105, "b": 0.095, "c": 0.155}, "Sn": {"a": 0.09, "b": 0.091, "c": 0.113}, "F": {"a": 0.143, "b": 0.133, "c": 0.158}}}, "ground_state": {"method": "r²SCAN", "program": "dft", "energy_above_hull_meV_per_atom": 28, "magnetic_order": "ferromagnetic", "kind_of_order_is_decided_in_this_method": false}, "notes_on_the_results": {"notes": ["The zone's boundary is listed only where a wave doubles the cell. The softest mode there has 62% of its kinetic energy on Ag, 21% on Sn and 18% on F, and moves the atoms mostly along a.", "The forces are those of its calculated ferromagnetic order at 0 K.", "The remaining notes are on the crystal's structure and ground state.", "The magnetic order is undecided, since the lowest states are too close to rank with confidence.", "The gap depends on the order: in r²SCAN and on the same k-points, another state, with opposed spins and no net moment, has a gap that is 0.06 eV wider.", "Without a U, the gap in r²SCAN of a compound with moments on an open d shell can be several times too narrow."]}, "run_times": {"this_property": ["r²SCAN single point, 140 runs (spin-polarised): from 31 s (20 atoms, 256 k-points) to 3.6 min (40 atoms, 128 k-points) on 16 vCPUs, summing to 5.2 h.", "PBEsol+U single point, 4 runs (20 atoms, spin-polarised): from 10 s (24 k-points, light settings) to 16 s (36 k-points) on 4 vCPUs (AMD EPYC), summing to 49 s.", "PBEsol+U single point, 2 runs (20 atoms, spin-polarised): 19 s (160 k-points) and 25 s (192 k-points) on 16 vCPUs (AMD EPYC).", "PBEsol+U search for the lowest filling of the orbitals, 2 runs (20 atoms, 12 k-points, spin-polarised, light settings): 10 s to 2.9 min each on 4 vCPUs (AMD EPYC).", "PBEsol+U relaxation (20 atoms, 72 k-points, spin-polarised, 7 steps): 23 s on 16 vCPUs (AMD EPYC).", "PBEsol+U single point with band energies, 3 runs (20 atoms, 160 k-points, spin-polarised): from 16 s (bands at 10 k-points) to 34 s (bands at 140 k-points) on 16 vCPUs (AMD EPYC), summing to 68 s.", "PBEsol+U DFPT permittivity and Born charges with their ground state (20 atoms, 160 k-points, further k-points of its own for the field's response, spin-polarised): 3.3 min on 16 vCPUs (AMD EPYC).", "phonopy, phonon spectrum and thermal properties from given force constants (20 atoms): 9 s on 4 vCPUs (AMD EPYC).", "phonopy, phonon density of states from given force constants (20 atoms): 5 s on 4 vCPUs (AMD EPYC).", "phonopy, phonon dispersion from given force constants (20 atoms): 1 s on 4 vCPUs (AMD EPYC).", "Together these used 85 vCPU-hours."]}}